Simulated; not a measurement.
{"formula": "V3Rh2Pt3", "space_group": "Immm", "property": "plasma frequency and Fermi velocity", "method": {"name": "r²SCAN", "program": "The DFT code and BoltzTraP2 26.3.1", "known_error": "In our tests on 28 metals, its plasma frequencies missed the measured ones by 13% in the median and were mostly too high, most of all in the magnets Fe and FeSn, at 1.7 and 2.6 times the measured."}, "notes": ["BoltzTraP2 interpolated the bands from 9938 irreducible k-points. The sums over the Fermi surface are at 300 K, without spin–orbit coupling, averaged over magnetic domains. The plasma frequency is Drude's, unscreened. All electrons are taken to have one mean free path λ, which isn't calculated. Correlations that make electrons heavier are left out.", "These are the figures of the magnetic order that is given, and can change much with that order.", "The remaining notes are on the crystal's structure and ground state.", "r²SCAN can give a metal moments that are too large, or that the real one lacks, and can choose the wrong order.", "r²SCAN's large moments on V made several metals' volumes over 5% too large in our tests."], "structure": {"cell": {"a": 3.803, "b": 3.881, "c": 15.369}, "sites": [["V", "2a", 0, 0, 0], ["V", "4j", 0.5, 0, 0.365], ["Rh", "4i", 0, 0, 0.2527], ["Pt", "2c", 0.5, 0.5, 0], ["Pt", "4j", 0.5, 0, 0.1221]], "relaxed_in": "r²SCAN", "starting_structure": "a calculated one from the Alexandria database"}, "values": {"plasma_frequency_eV": 3.15, "rms_fermi_velocity_1e5_m_per_s": 2.95, "resistivity_times_mean_free_path_1e-16_ohm_m2": 16.4, "lowest_plasma_frequency_eV": 2.16, "highest_plasma_frequency_eV": 3.64, "resistivity_times_mean_free_path_along_best_axis_1e-16_ohm_m2": 12.3, "resistivity_times_mean_free_path_along_worst_axis_1e-16_ohm_m2": 32.3}, "ground_state": {"method": "r²SCAN", "program": "dft", "energy_above_hull_meV_per_atom": 34, "magnetic_order": "antiferromagnetic"}, "notes_on_the_results": {"notes": ["The plasma frequency is 3.64 eV along b, 3.45 along a and 2.16 along c, with a root mean square of 3.15. On their own k-mesh, these sums have 0.62 states per eV and atom at the Fermi level.", "The resistivity times λ is 12.3 × 10⁻¹⁶ Ω m² along b, 14.2 along a and 32.3 along c, with a harmonic mean of 16.4."]}, "run_times": {"this_property": ["r²SCAN single point with band energies, 49 runs (16 atoms, 400 k-points, spin-polarised): from 45 s (bands at 226 k-points) to 3.2 min (bands at 320 k-points) on 16 vCPUs, summing to 98 min.", "BoltzTraP2, band interpolation and Boltzmann transport, 3 runs (16 atoms): from 5 s (26 bands, 163 irreducible k-points) to 11 s (28 bands, 1,226 irreducible k-points) on 4 vCPUs (Intel Xeon), summing to 21 s.", "BoltzTraP2, band interpolation and Boltzmann transport, 2 runs (16 atoms, 28 bands): 37 s (3,604 irreducible k-points) and 3.1 min (9,938 irreducible k-points) on 32 vCPUs (AMD EPYC).", "Together these used 28 vCPU-hours."]}}